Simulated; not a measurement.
{"series": "AlN with n Zn on cation sites and n Si on cation sites, in a cell of 48 formula units, as a film at +2% strain", "what_changes": "the number n", "about": "These values are gathered from the members' own records, and the series may have further members that aren't given here. A pair of members is compared in the methods that have both. The methods disagree on it if two put it in opposite orders, each by more than any stated margin, and it's otherwise too close to tell if one is within that margin. Signs are counted likewise. A percentage is null where the mean size is within the margin. Agreement between methods doesn't show that they're right.", "quantities": [{"quantity": "the wurtzite phase's gap, in eV", "methods_and_checks": ["DFT, from structures that the learned potential PET-MAD proposed. Each semilocal functional has its own relaxations, and any other method is a single point on those of r²SCAN+rVV10. A film is a bulk cell, strained from its own composition's stress-free wurtzite phase. The gap counts a defect's level. The nearest checks against measurements follow. The HSE06 gap, against AlScN, AlBN, AlYN and ZnMgO films: 12% off on 13 values (mark 10%); the changes are 39% off; 7 of 8 go the right way. This missed our marks."], "members": [{"member": "n = 0 (Al48N48)", "r²SCAN+rVV10": 4.47, "r²SCAN": 4.48, "PBEsol": 3.7, "LDA": 4.0, "HSE06": 5.2, "G₀W₀@r²SCAN": 5.96}, {"member": "n = 4 (Al40Zn4Si4N48)", "r²SCAN+rVV10": 3.55, "r²SCAN": 3.56, "PBEsol": 2.91, "LDA": 3.15, "HSE06": 4.37}, {"member": "n = 8 (Al32Zn8Si8N48)", "r²SCAN+rVV10": 3.0, "r²SCAN": 3.01, "PBEsol": 2.44, "LDA": 2.68, "HSE06": 3.86}], "agreement": {"margin": 0.03, "all methods": {"on_each_member's_sign": {"agree": 3, "disagree": 0}, "on_each_pair's_order": {"agree": 3, "disagree": 0}}, "r²SCAN against r²SCAN+rVV10": {"on_each_member's_sign": {"agree": 3, "disagree": 0}, "on_each_pair's_order": {"agree": 3, "disagree": 0}, "mean_difference": 0.01, "mean_absolute_difference_as_percent_of_the_mean_size": 0.3, "mean_absolute_difference_in_changes_between_members_as_percent_of_their_mean_size": 0.0}, "PBEsol against r²SCAN+rVV10": {"on_each_member's_sign": {"agree": 3, "disagree": 0}, "on_each_pair's_order": {"agree": 3, "disagree": 0}, "mean_difference": -0.657, "mean_absolute_difference_as_percent_of_the_mean_size": 17.9, "mean_absolute_difference_in_changes_between_members_as_percent_of_their_mean_size": 14.3}, "LDA against r²SCAN+rVV10": {"on_each_member's_sign": {"agree": 3, "disagree": 0}, "on_each_pair's_order": {"agree": 3, "disagree": 0}, "mean_difference": -0.397, "mean_absolute_difference_as_percent_of_the_mean_size": 10.8, "mean_absolute_difference_in_changes_between_members_as_percent_of_their_mean_size": 10.2}, "HSE06 against r²SCAN+rVV10": {"on_each_member's_sign": {"agree": 3, "disagree": 0}, "on_each_pair's_order": {"agree": 3, "disagree": 0}, "mean_difference": 0.803, "mean_absolute_difference_as_percent_of_the_mean_size": 21.9, "mean_absolute_difference_in_changes_between_members_as_percent_of_their_mean_size": 8.8}}}, {"quantity": "the barrier to uniform reversal by the layered hexagonal structure, in meV per formula unit", "methods_and_checks": ["DFT, from structures that the learned potential PET-MAD proposed. Each semilocal functional has its own relaxations, and any other method is a single point on those of r²SCAN+rVV10. A film is a bulk cell, strained from its own composition's stress-free wurtzite phase. A barrier is its top over the starting state, so it leaves out the larger climb from any lower structure on the way. Barriers have no measured values. The nearest checks against measurements follow, for r²SCAN+rVV10. The steepest slope of a uniform reversal's energy against its polarisation, in stress-free cells, against alloy films' coercive fields: 4.0 times as large on 9 values (mark 50%). This missed our marks. In clamped AlScN it's 6 times. Films switch by nuclei and moving walls. That slope's relative changes, against those of coercive fields: the changes are 39% off; 12 of 14 go the right way. This met our marks."], "members": [{"member": "n = 0 (Al48N48)", "r²SCAN+rVV10": 282.4, "r²SCAN": 290.3, "PBEsol": 250.1, "LDA": 252.0, "HSE06": 280.7, "RPA@r²SCAN": 287.3}, {"member": "n = 4 (Al40Zn4Si4N48)", "r²SCAN+rVV10": 314.7, "r²SCAN": 321.8, "PBEsol": 278.6, "LDA": 281.7, "HSE06": 314.4}, {"member": "n = 8 (Al32Zn8Si8N48)", "r²SCAN+rVV10": 381.9, "r²SCAN": 388.3, "PBEsol": 343.2, "LDA": 350.4, "HSE06": 384.0}], "agreement": {"margin": 2.0, "all methods": {"on_each_member's_sign": {"agree": 3, "disagree": 0}, "on_each_pair's_order": {"agree": 3, "disagree": 0}}, "r²SCAN against r²SCAN+rVV10": {"on_each_member's_sign": {"agree": 3, "disagree": 0}, "on_each_pair's_order": {"agree": 3, "disagree": 0}, "mean_difference": 7.13, "mean_absolute_difference_as_percent_of_the_mean_size": 2.2, "mean_absolute_difference_in_changes_between_members_as_percent_of_their_mean_size": 1.5}, "PBEsol against r²SCAN+rVV10": {"on_each_member's_sign": {"agree": 3, "disagree": 0}, "on_each_pair's_order": {"agree": 3, "disagree": 0}, "mean_difference": -35.7, "mean_absolute_difference_as_percent_of_the_mean_size": 10.9, "mean_absolute_difference_in_changes_between_members_as_percent_of_their_mean_size": 6.4}, "LDA against r²SCAN+rVV10": {"on_each_member's_sign": {"agree": 3, "disagree": 0}, "on_each_pair's_order": {"agree": 3, "disagree": 0}, "mean_difference": -31.6, "mean_absolute_difference_as_percent_of_the_mean_size": 9.7, "mean_absolute_difference_in_changes_between_members_as_percent_of_their_mean_size": 2.6}, "HSE06 against r²SCAN+rVV10": {"on_each_member's_sign": {"agree": 3, "disagree": 0}, "on_each_pair's_order": {"agree": 3, "disagree": 0}, "mean_difference": 0.0333, "mean_absolute_difference_as_percent_of_the_mean_size": 0.4, "mean_absolute_difference_in_changes_between_members_as_percent_of_their_mean_size": 3.8}}}, {"quantity": "the barrier on the lowest free path found, in meV per formula unit", "methods_and_checks": ["DFT, from structures that the learned potential PET-MAD proposed. Each semilocal functional has its own relaxations, and any other method is a single point on those of r²SCAN+rVV10. A film is a bulk cell, strained from its own composition's stress-free wurtzite phase. A barrier is its top over the starting state, so it leaves out the larger climb from any lower structure on the way. On a free path the rows of atoms needn't reverse in step, so its barrier depends on the cell's size. The main method is r²SCAN+rVV10. The other methods have only the saddle that is highest in the main one. Barriers have no measured values. The nearest checks against measurements follow, for r²SCAN+rVV10. The steepest slope of a uniform reversal's energy against its polarisation, in stress-free cells, against alloy films' coercive fields: 4.0 times as large on 9 values (mark 50%). This missed our marks. In clamped AlScN it's 6 times. Films switch by nuclei and moving walls. That slope's relative changes, against those of coercive fields: the changes are 39% off; 12 of 14 go the right way. This met our marks."], "members": [{"member": "n = 0 (Al48N48)", "r²SCAN+rVV10": 86.8, "r²SCAN": 83.9, "PBEsol": 84.0, "LDA": 87.0, "HSE06": 84.4}, {"member": "n = 4 (Al40Zn4Si4N48)", "r²SCAN+rVV10": 82.2, "r²SCAN": 78.8, "PBEsol": 79.4, "LDA": 82.8, "HSE06": 78.9}, {"member": "n = 8 (Al32Zn8Si8N48)", "r²SCAN+rVV10": 88.7, "r²SCAN": 86.0, "PBEsol": 85.5, "LDA": 88.4, "HSE06": 86.9}], "agreement": {"margin": 2.0, "all methods": {"on_each_member's_sign": {"agree": 3, "disagree": 0}, "on_each_pair's_order": {"agree": 2, "disagree": 0, "too_close_to_tell": 1}}, "r²SCAN against r²SCAN+rVV10": {"on_each_member's_sign": {"agree": 3, "disagree": 0}, "on_each_pair's_order": {"agree": 2, "disagree": 0, "too_close_to_tell": 1}, "mean_difference": -3.0, "mean_absolute_difference_as_percent_of_the_mean_size": 3.5, "mean_absolute_difference_in_changes_between_members_as_percent_of_their_mean_size": 10.8}, "PBEsol against r²SCAN+rVV10": {"on_each_member's_sign": {"agree": 3, "disagree": 0}, "on_each_pair's_order": {"agree": 2, "disagree": 0, "too_close_to_tell": 1}, "mean_difference": -2.93, "mean_absolute_difference_as_percent_of_the_mean_size": 3.4, "mean_absolute_difference_in_changes_between_members_as_percent_of_their_mean_size": 6.2}, "LDA against r²SCAN+rVV10": {"on_each_member's_sign": {"agree": 3, "disagree": 0}, "on_each_pair's_order": {"agree": 2, "disagree": 0, "too_close_to_tell": 1}, "mean_difference": 0.167, "mean_absolute_difference_as_percent_of_the_mean_size": 0.4, "mean_absolute_difference_in_changes_between_members_as_percent_of_their_mean_size": 13.8}, "HSE06 against r²SCAN+rVV10": {"on_each_member's_sign": {"agree": 3, "disagree": 0}, "on_each_pair's_order": {"agree": 2, "disagree": 0, "too_close_to_tell": 1}, "mean_difference": -2.5, "mean_absolute_difference_as_percent_of_the_mean_size": 2.9, "mean_absolute_difference_in_changes_between_members_as_percent_of_their_mean_size": 23.1}}}, {"quantity": "the polarisation that reverses by the layered hexagonal structure, in μC/cm²", "methods_and_checks": ["DFT, from structures that the learned potential PET-MAD proposed. Each semilocal functional has its own relaxations, and any other method is a single point on those of r²SCAN+rVV10. A film is a bulk cell, strained from its own composition's stress-free wurtzite phase. The nearest checks against measurements follow, for r²SCAN+rVV10. The polarisation, against the remanent one of AlScN, AlBN, AlYN, AlGdN, GaScN and ZnMgO films: 7% off on 15 values (mark 10%); the changes are 37% off; 6 of 6 go the right way. This met our marks."], "members": [{"member": "n = 0 (Al48N48)", "r²SCAN+rVV10": 125.6, "r²SCAN": 125.4, "PBEsol": 124.0, "LDA": 126.0}, {"member": "n = 4 (Al40Zn4Si4N48)", "r²SCAN+rVV10": 127.4, "r²SCAN": 127.3, "PBEsol": 126.0, "LDA": 127.9}, {"member": "n = 8 (Al32Zn8Si8N48)", "r²SCAN+rVV10": 129.5, "r²SCAN": 129.3, "PBEsol": 128.4, "LDA": 130.5}], "agreement": {"margin": 0.3, "all methods": {"on_each_member's_sign": {"agree": 3, "disagree": 0}, "on_each_pair's_order": {"agree": 3, "disagree": 0}}, "r²SCAN against r²SCAN+rVV10": {"on_each_member's_sign": {"agree": 3, "disagree": 0}, "on_each_pair's_order": {"agree": 3, "disagree": 0}, "mean_difference": -0.167, "mean_absolute_difference_as_percent_of_the_mean_size": 0.1, "mean_absolute_difference_in_changes_between_members_as_percent_of_their_mean_size": 2.6}, "PBEsol against r²SCAN+rVV10": {"on_each_member's_sign": {"agree": 3, "disagree": 0}, "on_each_pair's_order": {"agree": 3, "disagree": 0}, "mean_difference": -1.37, "mean_absolute_difference_as_percent_of_the_mean_size": 1.1, "mean_absolute_difference_in_changes_between_members_as_percent_of_their_mean_size": 12.8}, "LDA against r²SCAN+rVV10": {"on_each_member's_sign": {"agree": 3, "disagree": 0}, "on_each_pair's_order": {"agree": 3, "disagree": 0}, "mean_difference": 0.633, "mean_absolute_difference_as_percent_of_the_mean_size": 0.5, "mean_absolute_difference_in_changes_between_members_as_percent_of_their_mean_size": 15.4}}}]}